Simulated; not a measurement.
{"formula": "Na2BaMnI6", "space_group": "R3", "property": "band gap", "method": {"name": "HSE06, without phonons or spin–orbit coupling, but for the values that name the coupling", "program": "dft"}, "notes": ["Whether the gap is direct is judged in the zone of the magnetic cell, which is twice as large as the crystal's primitive cell and folds its bands.", "Excitations within a partly filled d shell can absorb light far below this gap.", "That is with the moments along c, and is only an estimate, since a magnet's band edges may be other states in the two methods.", "The remaining notes are on the crystal's structure and ground state.", "r²SCAN+U+rVV10 can choose the wrong magnetic order, or give one to a crystal that really has none."], "caution": "The crystal's structure or ground state is in some doubt; see the notes after the results.", "structure": {"cell": {"a": 7.902, "c": 21.711}, "sites": [["Na", "3a", 0, 0, 0], ["Na", "3a", 0, 0, 0.4892], ["Ba", "3a", 0, 0, 0.1873], ["Mn", "3a", 0, 0, 0.6788], ["I", "9b", 0.0079, 0.3174, 0.7513], ["I", "9b", 0.0275, 0.7214, 0.5944]], "relaxed_in": "r²SCAN+U+rVV10 (U = 1.7 eV on Mn)", "starting_structure": "a calculated one from the Alexandria database"}, "values": {"band_gap_eV": 4.38, "gap_type": "indirect", "least_direct_gap_eV": 4.42, "band_gap_with_spin_orbit_eV": 4.12, "sizes_of_the_largest_moments_within_atomic_spheres_μB": {"Mn": 4.65}}, "ground_state": {"method": "r²SCAN+U+rVV10", "program": "dft", "energy_above_hull_meV_per_atom": 75, "band_gap_eV": 3.75, "band_gap_with_spin_orbit_eV": 3.48, "magnetic_order": "antiferromagnetic", "kind_of_order_is_decided_in_this_method": false}, "notes_on_the_results": {"notes": ["The gap with spin–orbit coupling is HSE06's, less the 0.26 eV that the coupling takes from the gap in r²SCAN+U+rVV10 on this structure.", "The remaining notes are on the crystal's structure and ground state.", "The magnetic order is undecided, since the lowest states are too close to rank with confidence. The spins lie 7.9 Å or more apart and hardly couple, so they would be paramagnetic at all but the lowest temperatures.", "The gap depends on the order: in r²SCAN+U+rVV10 and on the same k-points, another state, with a net moment of 5.0 μB per formula unit, has a gap that is 0.06 eV narrower.", "The ground state's band edges weren't searched for again with spin–orbit coupling, so its gap with that may be too wide."], "on_the_method": {"known_error": "We have no test on such salts of divalent manganese, and in our tests on ten ionic halides without moments, to which it gave 4 to 6 eV, HSE06 was 1.1 to 2.6 eV narrower than the measured band gap."}}, "run_times": {"this_property": ["HSE06 single point with band energies (20 atoms, 16 k-points, bands at 4 k-points, spin-polarised): 3.3 min on 32 vCPUs (Intel Xeon)."]}}